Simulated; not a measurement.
{"formula": "SrLa2O4", "space_group": "Fd-3m", "property": "infrared spectrum", "method": {"name": "r²SCAN, from the harmonic vibrations at Γ and the Born charges", "program": "dft", "known_error": "In our tests of r²SCAN on 200 measured infrared and Raman lines of 41 crystals, half of the frequencies were within 1.6% and nine in ten within 7%, soft ones worst, but no intensity was compared with a measurement."}, "notes": ["By symmetry, the optical modes are A1g + Eg + 3T2g, seen in Raman spectra alone; 4T1u, seen in infrared spectra alone; and 2A2u + 2Eu + T1g + 2T2u, seen in neither.", "Only a few kinds of bond are examined in naming a mode's motion, so it may also stretch others.", "The lines are at their harmonic, transverse frequencies. Stability away from Γ wasn't calculated. Intensities are areas, averaged over directions and for a mole of the formula as it's written. A relative one has the largest as 100, and is null where symmetry forbids the line. Only the main shares of the kinetic energy are given.", "The remaining notes are on the crystal's structure and ground state.", "The gap in r²SCAN is typically 20 to 30% too narrow, by our tests."], "caution": "The crystal's structure or ground state is in some doubt; see the notes after the results.", "structure": {"origin_choice": 2, "cell": {"a": 10.321}, "sites": [["Sr", "8a", 0.125, 0.125, 0.125], ["La", "16d", 0.5, 0.5, 0.5], ["O", "32e", 0.264, 0.264, 0.264]], "relaxed_in": "r²SCAN", "starting_structure": "a calculated one from the Materials Project"}, "values": {"infrared_active_lines": 4, "strongest_line_cm-1": 206, "its_intensity_km_per_mol": 3746, "total_intensity_km_per_mol": 5478, "highest_polar_longitudinal_frequency_cm-1": 502, "lines": [{"frequency_cm-1": 61, "symmetry": "T2u", "relative_intensity": null, "raman_active": false, "kinetic_energy": "La 96%"}, {"frequency_cm-1": 116, "symmetry": "T1u", "relative_intensity": 0, "raman_active": false, "kinetic_energy": "Sr 54%, La 40%"}, {"frequency_cm-1": 131, "symmetry": "T2g", "relative_intensity": null, "raman_active": true, "kinetic_energy": "Sr 96%"}, {"frequency_cm-1": 134, "symmetry": "Eu", "relative_intensity": null, "raman_active": false, "kinetic_energy": "La 100%"}, {"frequency_cm-1": 193, "symmetry": "T1u", "relative_intensity": 3, "raman_active": false, "kinetic_energy": "La 66%, Sr 25%"}, {"frequency_cm-1": 206, "symmetry": "T1u", "relative_intensity": 100, "raman_active": false, "kinetic_energy": "O 85%, La 15%", "motion": "stretches La–O"}, {"frequency_cm-1": 239, "symmetry": "T2u", "relative_intensity": null, "raman_active": false, "kinetic_energy": "O 96%", "motion": "stretches La–O"}, {"frequency_cm-1": 261, "symmetry": "A2u", "relative_intensity": null, "raman_active": false, "kinetic_energy": "La 99%"}, {"frequency_cm-1": 273, "symmetry": "Eg", "relative_intensity": null, "raman_active": true, "kinetic_energy": "O 100%", "motion": "stretches La–O"}, {"frequency_cm-1": 274, "symmetry": "T1g", "relative_intensity": null, "raman_active": false, "kinetic_energy": "O 100%", "motion": "stretches La–O"}, {"frequency_cm-1": 304, "symmetry": "Eu", "relative_intensity": null, "raman_active": false, "kinetic_energy": "O 100%", "motion": "stretches La–O"}, {"frequency_cm-1": 322, "symmetry": "T2g", "relative_intensity": null, "raman_active": true, "kinetic_energy": "O 96%", "motion": "stretches Sr–O and La–O"}, {"frequency_cm-1": 326, "symmetry": "T1u", "relative_intensity": 43, "raman_active": false, "kinetic_energy": "O 86%", "motion": "stretches La–O and Sr–O"}, {"frequency_cm-1": 400, "symmetry": "A2u", "relative_intensity": null, "raman_active": false, "kinetic_energy": "O 99%", "motion": "stretches Sr–O and La–O"}, {"frequency_cm-1": 464, "symmetry": "T2g", "relative_intensity": null, "raman_active": true, "kinetic_energy": "O 100%", "motion": "stretches La–O"}, {"frequency_cm-1": 487, "symmetry": "A1g", "relative_intensity": null, "raman_active": true, "kinetic_energy": "O 100%", "motion": "stretches Sr–O and La–O"}]}, "ground_state": {"method": "r²SCAN", "program": "dft", "energy_above_hull_meV_per_atom": 72, "magnetic_order": "none"}, "notes_on_the_results": {"notes": ["The Born charges, as means over directions and each element's atoms, are 2.49 for Sr, 3.78 for La and −2.51 for O. A line's dipole needn't follow from the mean Born charges, since their principal values run from 3.12 to 5.10 for La. A flat surface's strongest phonon polariton, at which the permittivity is −1, lies at 462 cm⁻¹.", "The remaining notes are on the crystal's structure and ground state.", "Another structure of this formula, one from the Materials Project in space group Pnma, lies 30 meV per atom below the crystal."]}, "run_times": {"this_property": ["r²SCAN DFPT Γ-point phonons, permittivity and Born charges with their ground state (14 atoms, 4×4×4 k-mesh, further k-points of its own for the field's response): 31 s on 16 vCPUs (AMD EPYC)."]}}